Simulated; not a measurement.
{"formula": "Cu2ScCrO4", "space_group": "P-3m1", "property": "lattice thermal conductivity", "of": {"temperature_K": 300}, "method": {"name": "the phonons' Boltzmann equation with three-phonon, four-phonon and isotope scattering but none by spins, and wave-like tunnelling between branches, on forces from r²SCAN+U", "program": "The DFT code, phono3py 4.13 and FourPhonon 1.3, with our own scripts for the force constants", "known_error": "In our test of r²SCAN near 300 K on 44 crystals that are bonded in three dimensions, it lay typically 13% above single crystals' measured values and 50% above polycrystals', and one in ten was off by a factor of 2. None of those was a metal or a magnet, or held hydrogen."}, "notes": ["The conductivity is a mean over directions, for the perfect lattice as it is at 0 K, whether or not that survives to this temperature.", "The force constants were fitted to the forces in 108 randomly displaced supercells, with Born charges found by perturbation theory with PBEsol+U, on the crystal as relaxed in that, with a U of 2.8 eV on Cr.", "The forces are those of the ferromagnetic state that was calculated, at 0 K. Heat that the spins carry is left out, and so is their scattering of phonons. That scattering would lower the lattice's part, above all where the spins are disordered. In our test at 300 K, MnF₂, MnO and MnTe, and NiO and Fe₂O₃ with a U, came out at 0.7 to 1.4 times their measured conductivities, but Cr₂O₃ at 3.4 times.", "The strongest bonds set the cubic forces' share, which says little of a loosely held atom.", "The carriers' medians are weighted by the heat that each mode carries, and that of the free path needn't be the product of the other two. These medians follow whichever modes still carry the heat, so more scattering can raise them.", "Branches are counted from the lowest at each wavevector.", "The phonons' mesh has 1,445 wavevectors, and a listed mode's share of the heat is that of all its equivalent wavevectors together. The modes nearest Γ also stand for the longer waves that the mesh misses, so their shares, and those of the lowest frequencies, depend on the mesh.", "Tunnelling between branches is in the conductivity, and is left out of the shares of the heat and of the medians.", "The grains' walls are taken to scatter every phonon. The values by axis within one grain include tunnelling.", "The crystal is taken as perfectly ordered, and any mixing of its elements on one kind of site, as in a solid solution, would usually lower the conductivity, and greatly if their masses differ widely.", "An element's sites are numbered in the order in which the structure lists them.", "The heat capacity and the diffusivity too are the vibrations' alone.", "Wavevectors q are in the reciprocal axes of the conventional cell.", "The remaining notes are on the crystal's structure and ground state.", "r²SCAN binds monovalent Cu in oxides too weakly against divalent Cu and the metal, by about 0.1 eV for each Cu atom in our test against measurement. So it makes Cu₂O unstable against CuO and Cu, though the real one is stable.", "In our tests on oxides, the gap in r²SCAN with a U missed measured ones by 0.5 eV on average, and was about as often too wide as too narrow.", "r²SCAN+U can choose the wrong magnetic order, or give one to a crystal that really has none."], "caution": "The crystal's structure or ground state is in some doubt; see the notes after the results.", "structure": {"cell": {"a": 3.106, "c": 11.336}, "sites": [["Cu", "2d", "1/3", "2/3", 0.255], ["Sc", "1a", 0, 0, 0], ["Cr", "1b", 0, 0, 0.5], ["O", "2d", "1/3", "2/3", 0.0938], ["O", "2d", "1/3", "2/3", 0.4162]], "relaxed_in": "r²SCAN+U (U = 1 eV on Cr)", "starting_structure": "a calculated one from the Open Quantum Materials Database"}, "values": {"conductivity_W_per_m_K": 33, "conductivity_by_axis_W_per_m_K": {"a": 28, "b": 28, "c": 42}, "isotopically_pure_conductivity_W_per_m_K": 34, "conductivity_in_100_nm_grains_W_per_m_K": 16, "conductivity_by_axis_within_one_100_nm_grain_W_per_m_K": {"a": 15, "b": 15, "c": 19}, "frequency_below_which_heat_is_carried_in_100_nm_grains_cm-1": {"50%": 145, "90%": 306}, "percent_of_heat_by_the_lowest_three_branches_in_100_nm_grains": 23, "lattice_thermal_diffusivity_mm2_per_s": 12, "isochoric_heat_capacity_MJ_per_m3_K": 2.68, "heat_carriers": {"median_free_path_nm": 99, "median_speed_km_per_s": 3.9, "median_lifetime_ps": 26, "percent_of_heat_capacity_that_carries_half_the_heat": 1.3}, "frequency_below_which_heat_is_carried_cm-1": {"50%": 82, "90%": 244}, "percent_of_heat_by_frequency_cm-1": {"0 to 50": 23, "50 to 100": 32, "100 to 150": 16, "150 to 200": 12, "200 to 250": 8, "250 to 300": 4, "300 to 350": 2, "over 350": 3}, "percent_of_heat_by_branch": {"1": 19, "2": 16, "3": 9, "4": 8, "5": 16, "6": 6, "7 to 24": 26}, "modes_that_carry_the_most_heat": [{"branch": 1, "at": "q = (1/17, 0, 0)", "equivalent_wavevectors": 6, "frequency_cm-1": 16, "speed_km_per_s": 2.2, "lifetime_ps": 530, "percent_of_heat": 2.9}, {"branch": 2, "at": "q = (0, 1/17, 1/5)", "equivalent_wavevectors": 6, "frequency_cm-1": 41, "speed_km_per_s": 4.1, "lifetime_ps": 160, "percent_of_heat": 2.4}, {"branch": 4, "at": "q = (1/17, 0, 1/5)", "equivalent_wavevectors": 6, "frequency_cm-1": 63, "speed_km_per_s": 7.2, "lifetime_ps": 52, "percent_of_heat": 2.3}, {"branch": 2, "at": "q = (1/17, 0, 0)", "equivalent_wavevectors": 6, "frequency_cm-1": 29, "speed_km_per_s": 3.8, "lifetime_ps": 150, "percent_of_heat": 2.3}, {"branch": 2, "at": "q = (1/17, 0, 1/5)", "equivalent_wavevectors": 6, "frequency_cm-1": 41, "speed_km_per_s": 4.1, "lifetime_ps": 160, "percent_of_heat": 2.2}, {"branch": 3, "at": "q = (1/17, 0, 0)", "equivalent_wavevectors": 6, "frequency_cm-1": 48, "speed_km_per_s": 5.8, "lifetime_ps": 56, "percent_of_heat": 2.0}, {"branch": 3, "at": "q = (0, 1/17, 1/5)", "equivalent_wavevectors": 6, "frequency_cm-1": 63, "speed_km_per_s": 7.2, "lifetime_ps": 46, "percent_of_heat": 2.0}, {"branch": 1, "at": "q = (0, 0, 1/5)", "equivalent_wavevectors": 2, "frequency_cm-1": 14, "speed_km_per_s": 2.3, "lifetime_ps": 1100, "percent_of_heat": 1.7}], "heat_capacity_weighted_anharmonic_linewidth_percent_of_frequency": 1.3, "cubic_forces_at_classical_thermal_displacements_percent_of_harmonic": 17, "four_phonon_percent_of_heat_carrying_phonons_scattering": 13, "tunnelling_percent_of_conductivity": 1}, "ground_state": {"method": "r²SCAN+U", "program": "dft", "energy_above_hull_meV_per_atom": 32, "magnetic_order": "ferromagnetic", "kind_of_order_is_decided_in_this_method": false}, "notes_on_the_results": {"notes": ["The conductivity would be 22% higher without four-phonon scattering, and unchanged in the relaxation-time approximation.", "Our own correction for the longest sound waves, which phono3py's mesh samples poorly, gives 10% of the conductivity.", "By the fitted force constants, the lowest optical mode at Γ is 57 cm⁻¹, moving the atoms mostly perpendicular to c, with 37% of its kinetic energy on O (21% on O1 and 17% on O2), 32% on Sc and 31% on Cr; and the lowest mode of the waves that double the cell, at A, is 33 cm⁻¹, moving the atoms mostly perpendicular to c, with 42% of its kinetic energy on Cr, 32% on Cu and 25% on O (25% on O2). Under 40 cm⁻¹ the fit can be off by tens of cm⁻¹, and can hide a weak instability. A mode can be low because its atoms are heavy, so these shares needn't show which atom is held most loosely.", "A separate calculation of its harmonic spectrum, by frozen waves, found no imaginary mode at its own wavevectors.", "The remaining notes are on the crystal's structure and ground state.", "The magnetic order is undecided, since the lowest states are too close to rank with confidence.", "The gap depends on the order: in r²SCAN+U and on the same k-points, another state, with opposed spins and no net moment, has a gap that is 0.06 eV wider."]}, "run_times": {"this_property": ["Drawing of randomly displaced supercells: 1 s on 4 vCPUs (Intel Xeon).", "r²SCAN+U single point, 104 runs (spin-polarised): from 7 s (24 atoms, 24 k-points) to 59 s (40 atoms, 24 k-points) on 16 vCPUs, summing to 30 min.", "r²SCAN+U single point, 8 runs (24 atoms, 18 k-points, spin-polarised): 24 to 32 s each on 4 vCPUs (Intel Xeon), summing to 3.7 min.", "PBEsol+U single point, 2 runs (8 atoms, spin-polarised): 6 s (144 k-points) and 9 s (576 k-points) on 4 vCPUs (Intel Xeon).", "PBEsol+U relaxation (8 atoms, 144 k-points, spin-polarised, 5 steps): 8 s on 4 vCPUs (Intel Xeon).", "PBEsol+U single point with band energies, 3 runs (8 atoms, 576 k-points, spin-polarised): from 13 s (bands at 97 k-points) to 14 s (bands at 105 k-points) on 4 vCPUs (Intel Xeon), summing to 40 s.", "PBEsol+U DFPT permittivity and Born charges with their ground state (8 atoms, 225 k-points, further k-points of its own for the field's response, spin-polarised): 17 s on 16 vCPUs (Intel Xeon).", "phono3py and FourPhonon, phonon Boltzmann transport with three-phonon scattering and randomly sampled four-phonon processes, after a fit of force constants to given forces (8 atoms, 1,445 three-phonon q-points): 5.3 min on 16 vCPUs (AMD EPYC).", "Together these used 9.9 vCPU-hours."]}}